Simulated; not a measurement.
{"material": "amorphous Zn₀.₆Ti₀.₄O₁.₄ on GaN", "family": "amorphous insulators on GaN and silicon carbide", "design": {"channel": "GaN", "host": "Zn", "guest": "Ti", "share": 0.4, "nitrogen": 0}, "what": "one cell of amorphous Zn₀.₆Ti₀.₄O₁.₄", "formula": "Ti20Zn30O70", "method": "Quenched from the melt with the learned potential PET-MAD, which also gave the vibrations, and relaxed with its cell in r²SCAN (our DFT code). The gap with vibrations is from one snapshot, so its difference from the gap at rest is noisy. A gap is at Γ. It passes over one filled level for every 20 anions, and up to as many empty ones that are spread over fewer than ten atoms. The optical permittivity is from r²SCAN in VASP.", "check_against_measurements": {"summary": "Barriers for holes were compared with 18 photoemission values from three groups, mostly of simple oxides on GaN. A change of insulator within one group's values was 0.63 eV off, against 1.03 eV for predicting no change, but among the metal oxides alone it was hardly better than predicting no change. Barriers for electrons failed the same check (1.6 eV off, no better than no change), and oxynitrides, the interface's own dipole and the other properties are unchecked.", "properties": {"barrier for holes": {"bar": "missed, with an error in a change of 0.63 eV, where 0.5 was allowed and predicting no change gives 1.03", "least_change_taken_as_resolved": "0.65 eV"}}, "failed": {"barrier for electrons": "an error in a change of 1.63 eV, against a bar of 0.50 and 1.60 for predicting no change"}}, "known_limit": "Against 12 measured cases on GaN and SiC, ten of this method's conduction edges were within about 0.8 eV, as often high as low. MgO's was about 3 eV too low, and that of an oxide of Al and Ti 1.5 eV too high. So a change in the barrier for electrons between insulators was no better than predicting none.", "caveats": ["By our own rule, a cell is partly crystallised if its cations' strongest Bragg peak is over half a perfect crystal's. Glassy ones have 0.15 to 0.4 of it, and some lie between.", "The hybrid's gaps of these glasses can miss those of real films by about 2 eV either way. Silica's is 9.9 eV against a measured 8.9 (Afanas'ev and Stesmans, 2000), and MgO's barriers on GaN are 2.3 eV for holes and 0.1 for electrons, against a measured 1.2 and 2.8 (Supardan and colleagues, 2019)."], "quench_ps": 15.3, "partly_crystallised": false, "density_g_cm3": 4.377, "optical_permittivity_zz": 4.253, "gap_ev": {"r2scan": 3.076, "hse06": 4.329, "dielectric_dependent_pbe0": 4.929, "dielectric_dependent_pbe0_with_vibrations": 4.736}, "cations": {"Ti": {"anions_around": 5.15, "median_bond_angstrom": 1.9}, "Zn": {"anions_around": 4.067, "median_bond_angstrom": 1.986}}, "largest_force_left_ev_angstrom": 0.051, "structure_from_learned_potential": {"lattice_angstrom": [[11.553, 0.0, 0.0], [0.0, 11.553, 0.0], [0.0, 0.0, 11.553]], "sites_fractional": [["O", 0.6633, 0.6845, 0.0064], ["O", 0.7285, 0.5101, 0.6923], ["O", 0.327, 0.3486, 0.1699], ["O", 0.102, 0.3734, 0.617], ["Ti", 0.6789, 0.5233, 0.0345], ["O", 0.4817, 0.0968, 0.5669], ["Ti", 0.5197, 0.2293, 0.6524], ["O", 0.1468, 0.0075, 0.6873], ["Ti", 0.349, 0.1751, 0.4919], ["O", 0.6208, 0.2867, 0.7572], ["O", 0.2435, 0.5138, 0.745], ["O", 0.1343, 0.8846, 0.4876], ["Zn", 0.5509, 0.9885, 0.8199], ["O", 0.0242, 0.8076, 0.6729], ["Ti", 0.5918, 0.5463, 0.7499], ["O", 0.4526, 0.1219, 0.7931], ["Ti", 0.7923, 0.0473, 0.928], ["Ti", 0.4499, 0.9272, 0.5562], ["Ti", 0.1927, 0.8121, 0.6409], ["Ti", 0.4957, 0.8072, 0.3336], ["Zn", 0.5671, 0.4631, 0.4943], ["Zn", 0.0688, 0.7939, 0.072], ["Zn", 0.266, 0.9283, 0.3259], ["Zn", 0.2693, 0.6691, 0.4047], ["O", 0.6108, 0.7039, 0.7746], ["Ti", 0.2494, 0.6111, 0.8852], ["Zn", 0.3475, 0.4125, 0.3208], ["O", 0.1062, 0.2053, 0.0908], ["Ti", 0.0155, 0.7621, 0.824], ["O", 0.0011, 0.8956, 0.1876], ["O", 0.5718, 0.1198, 0.196], ["Zn", 0.9198, 0.3605, 0.2566], ["O", 0.9365, 0.6866, 0.0762], ["O", 0.4709, 0.8994, 0.9457], ["Zn", 0.5283, 0.7401, 0.9314], ["O", 0.2098, 0.0594, 0.2484], ["Zn", 0.2076, 0.064, 0.0855], ["Ti", 0.7032, 0.8188, 0.7131], ["O", 0.0506, 0.3131, 0.3539], ["O", 0.2278, 0.7537, 0.0261], ["O", 0.5677, 0.902, 0.6633], ["O", 0.3094, 0.0167, 0.4728], ["Zn", 0.4165, 0.2083, 0.1968], ["Zn", 0.966, 0.2215, 0.9963], ["O", 0.2309, 0.0254, 0.9211], ["O", 0.204, 0.6703, 0.5744], ["O", 0.8264, 0.5211, 0.9417], ["O", 0.4183, 0.8923, 0.2171], ["O", 0.7404, 0.1251, 0.4515], ["O", 0.2373, 0.2601, 0.8667], ["O", 0.3735, 0.2877, 0.625], ["Ti", 0.9707, 0.5195, 0.0041], ["Zn", 0.3993, 0.4357, 0.0457], ["O", 0.4923, 0.5216, 0.6287], ["O", 0.8461, 0.7486, 0.8172], ["O", 0.376, 0.1126, 0.0614], ["O", 0.2935, 0.5098, 0.4381], ["O", 0.844, 0.1331, 0.0843], ["O", 0.9034, 0.9006, 0.4588], ["Zn", 0.8375, 0.4919, 0.5583], ["Zn", 0.0367, 0.8168, 0.3405], ["Zn", 0.1782, 0.3422, 0.0216], ["Zn", 0.1023, 0.5416, 0.647], ["O", 0.7269, 0.55, 0.1871], ["Zn", 0.4885, 0.9906, 0.0968], ["O", 0.0279, 0.8794, 0.9212], ["Ti", 0.3511, 0.161, 0.9063], ["O", 0.5911, 0.4721, 0.8889], ["O", 0.5185, 0.4622, 0.3363], ["O", 0.7571, 0.7723, 0.578], ["O", 0.8813, 0.3178, 0.525], ["O", 0.6321, 0.718, 0.328], ["O", 0.431, 0.6674, 0.252], ["O", 0.3959, 0.6505, 0.8852], ["Zn", 0.705, 0.218, 0.1469], ["O", 0.2478, 0.4938, 0.9918], ["Ti", 0.876, 0.9913, 0.1733], ["Zn", 0.8815, 0.6185, 0.2277], ["Zn", 0.2345, 0.3403, 0.7223], ["Zn", 0.9253, 0.743, 0.5514], ["O", 0.0534, 0.6123, 0.8861], ["O", 0.3936, 0.2386, 0.3637], ["O", 0.9321, 0.1054, 0.8731], ["Ti", 0.6043, 0.2938, 0.9156], ["Zn", 0.7676, 0.7985, 0.3905], ["O", 0.9928, 0.1129, 0.5214], ["Ti", 0.0404, 0.278, 0.5076], ["O", 0.4529, 0.2946, 0.9546], ["Ti", 0.8769, 0.0473, 0.4227], ["O", 0.9473, 0.0946, 0.289], ["O", 0.7755, 0.2903, 0.287], ["O", 0.3386, 0.8765, 0.6569], ["Ti", 0.743, 0.2993, 0.4429], ["Zn", 0.8489, 0.5809, 0.7842], ["O", 0.6916, 0.3481, 0.0403], ["Ti", 0.1402, 0.0341, 0.54], ["O", 0.6598, 0.138, 0.9393], ["O", 0.0156, 0.3767, 0.9576], ["Zn", 0.8092, 0.7625, 0.9916], ["O", 0.8036, 0.9253, 0.0349], ["O", 0.9134, 0.6988, 0.3696], ["Zn", 0.3313, 0.5376, 0.597], ["O", 0.7294, 0.4638, 0.4421], ["Zn", 0.6299, 0.056, 0.3389], ["O", 0.5981, 0.2933, 0.5253], ["O", 0.5275, 0.523, 0.1019], ["O", 0.4005, 0.7885, 0.4573], ["Zn", 0.3142, 0.7423, 0.1622], ["O", 0.7709, 0.9543, 0.2841], ["Zn", 0.0971, 0.1784, 0.2604], ["Ti", 0.5702, 0.5765, 0.2492], ["O", 0.1965, 0.7643, 0.8003], ["O", 0.9453, 0.5868, 0.6354], ["O", 0.1895, 0.194, 0.5104], ["Zn", 0.2966, 0.8671, 0.9107], ["O", 0.1999, 0.7714, 0.2927], ["O", 0.7253, 0.9541, 0.8109], ["O", 0.5563, 0.9317, 0.4175], ["O", 0.9666, 0.4813, 0.1633], ["Zn", 0.0784, 0.026, 0.8414]]}, "structure_after_r2scan": {"lattice_angstrom": [[11.459, -0.001, -0.059], [-0.001, 11.602, -0.097], [-0.059, -0.097, 11.526]], "sites_fractional": [["O", 0.6654, 0.6811, 0.009], ["O", 0.7329, 0.5062, 0.6957], ["O", 0.3196, 0.3487, 0.1644], ["O", 0.1039, 0.3744, 0.6166], ["Ti", 0.6829, 0.5208, 0.0327], ["O", 0.4839, 0.0964, 0.562], ["Ti", 0.5225, 0.2296, 0.6476], ["O", 0.1459, 0.0041, 0.6864], ["Ti", 0.3464, 0.1723, 0.4901], ["O", 0.6258, 0.282, 0.7558], ["O", 0.2452, 0.5159, 0.7444], ["O", 0.1236, 0.8851, 0.4845], ["Zn", 0.5525, 0.9891, 0.8203], ["O", 0.0212, 0.8102, 0.6747], ["Ti", 0.5951, 0.5441, 0.7503], ["O", 0.4532, 0.1212, 0.7907], ["Ti", 0.7932, 0.0441, 0.9303], ["Ti", 0.4509, 0.9255, 0.554], ["Ti", 0.1906, 0.8142, 0.6425], ["Ti", 0.499, 0.8046, 0.3306], ["Zn", 0.5587, 0.4644, 0.4902], ["Zn", 0.0693, 0.7979, 0.0735], ["Zn", 0.2707, 0.9295, 0.3195], ["Zn", 0.2723, 0.67, 0.4054], ["O", 0.6081, 0.7019, 0.7775], ["Ti", 0.2486, 0.6118, 0.8867], ["Zn", 0.3431, 0.4109, 0.3188], ["O", 0.1044, 0.2032, 0.0926], ["Ti", 0.0147, 0.7628, 0.8244], ["O", 0.0003, 0.8946, 0.1923], ["O", 0.5701, 0.1226, 0.1967], ["Zn", 0.9237, 0.3651, 0.2554], ["O", 0.9397, 0.6868, 0.0769], ["O", 0.4732, 0.9001, 0.9457], ["Zn", 0.5308, 0.7409, 0.9342], ["O", 0.2124, 0.0589, 0.2439], ["Zn", 0.2074, 0.0647, 0.0811], ["Ti", 0.7019, 0.8128, 0.7139], ["O", 0.0517, 0.3112, 0.3544], ["O", 0.227, 0.7554, 0.0247], ["O", 0.5682, 0.9003, 0.663], ["O", 0.3074, 0.0134, 0.4708], ["Zn", 0.4127, 0.2088, 0.1964], ["Zn", 0.9651, 0.2223, 0.9964], ["O", 0.2318, 0.0243, 0.9177], ["O", 0.2022, 0.6731, 0.5717], ["O", 0.8309, 0.5192, 0.9443], ["O", 0.4208, 0.89, 0.2143], ["O", 0.7347, 0.1342, 0.4496], ["O", 0.2365, 0.2602, 0.8665], ["O", 0.3726, 0.285, 0.6238], ["Ti", 0.9774, 0.5203, 0.0065], ["Zn", 0.399, 0.4369, 0.0433], ["O", 0.4923, 0.5207, 0.6296], ["O", 0.8458, 0.7448, 0.8188], ["O", 0.3763, 0.1144, 0.0588], ["O", 0.2961, 0.5117, 0.4373], ["O", 0.8456, 0.1319, 0.0875], ["O", 0.881, 0.9076, 0.4769], ["Zn", 0.8336, 0.4984, 0.5554], ["Zn", 0.0439, 0.8154, 0.3392], ["Zn", 0.1817, 0.3417, 0.0331], ["Zn", 0.1037, 0.5425, 0.6433], ["O", 0.7316, 0.547, 0.1874], ["Zn", 0.4881, 0.9924, 0.0968], ["O", 0.0269, 0.8807, 0.9227], ["Ti", 0.3512, 0.161, 0.9033], ["O", 0.5922, 0.4699, 0.8881], ["O", 0.5153, 0.4573, 0.3302], ["O", 0.7527, 0.7569, 0.5813], ["O", 0.8794, 0.3247, 0.5208], ["O", 0.636, 0.7171, 0.3259], ["O", 0.4343, 0.6645, 0.2489], ["O", 0.3954, 0.6529, 0.891], ["Zn", 0.7047, 0.2175, 0.146], ["O", 0.2459, 0.4968, 0.9929], ["Ti", 0.8754, 0.9921, 0.1782], ["Zn", 0.8848, 0.6228, 0.2283], ["Zn", 0.236, 0.3423, 0.7245], ["Zn", 0.9238, 0.7452, 0.5511], ["O", 0.0528, 0.6121, 0.8833], ["O", 0.3857, 0.2395, 0.3623], ["O", 0.9312, 0.1043, 0.8739], ["Ti", 0.6054, 0.2898, 0.9138], ["Zn", 0.7653, 0.8035, 0.3937], ["O", 0.9881, 0.1166, 0.5285], ["Ti", 0.0386, 0.2788, 0.5082], ["O", 0.453, 0.2951, 0.9536], ["Ti", 0.8699, 0.0507, 0.4298], ["O", 0.9481, 0.0915, 0.2972], ["O", 0.7785, 0.2945, 0.2846], ["O", 0.3373, 0.8783, 0.6538], ["Ti", 0.7404, 0.3061, 0.4385], ["Zn", 0.8573, 0.5765, 0.7861], ["O", 0.6954, 0.3456, 0.0376], ["Ti", 0.1349, 0.0334, 0.5397], ["O", 0.6588, 0.1345, 0.9404], ["O", 0.0191, 0.3763, 0.9623], ["Zn", 0.8104, 0.7622, 0.9931], ["O", 0.803, 0.9244, 0.0376], ["O", 0.9166, 0.7067, 0.3712], ["Zn", 0.3308, 0.5417, 0.5979], ["O", 0.7226, 0.4701, 0.4394], ["Zn", 0.6258, 0.058, 0.3389], ["O", 0.5945, 0.2983, 0.5221], ["O", 0.5308, 0.5183, 0.1014], ["O", 0.4063, 0.7852, 0.457], ["Zn", 0.3163, 0.738, 0.1592], ["O", 0.7675, 0.9567, 0.2855], ["Zn", 0.0956, 0.1744, 0.2615], ["Ti", 0.5744, 0.5719, 0.2491], ["O", 0.1969, 0.7649, 0.7991], ["O", 0.9466, 0.5885, 0.6335], ["O", 0.1864, 0.1907, 0.5101], ["Zn", 0.2988, 0.867, 0.911], ["O", 0.206, 0.7713, 0.2917], ["O", 0.7272, 0.9492, 0.8136], ["O", 0.5576, 0.931, 0.4159], ["O", 0.9743, 0.4865, 0.167], ["Zn", 0.0769, 0.0255, 0.8408]]}, "run_times": ["r²SCAN and HSE06 on the channel's crystal in our DFT code (4 atoms): 11 s on 16 vCPUs (Intel Xeon).", "melt, quench and vibrations of the glass with PET-MAD, 6 runs (120 atoms): 2,623 to 2,769 s each on 4 vCPUs (AMD EPYC).", "r²SCAN relaxation of the glass in our DFT code, 6 runs (120 atoms): 228 to 1,535 s each on 16 vCPUs (AMD EPYC, Intel Xeon).", "levels of the glass in our DFT code, once with HSE06 and twice with dielectric-dependent PBE0, 6 runs (120 atoms): 412 to 1,030 s each on 16 vCPUs (AMD EPYC, Intel Xeon).", "melt and quench of the insulator on the channel with PET-MAD, 10 runs (304 atoms): 596 to 3,582 s each on 16 vCPUs (AMD EPYC, Intel Xeon).", "r²SCAN relaxation of the stack in our DFT code, 10 runs (394 atoms): 591 to 1,697 s each on 16 vCPUs (Intel Xeon)."]}